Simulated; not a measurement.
{"what": "Decomposition of Rh(acac)3 in the gas", "formula": "RhC15H21O6", "abbreviations": {"acac": "acetylacetonate, C5H7O2"}, "about": "The first step by which one uncharged molecule falls into two, in the gas, which competes with atomic layer deposition. Routes of several steps, chains of radicals, reactions between molecules and those on surfaces weren't searched, and any of them can be far faster. The molecule is a precursor, a co-reactant or a possible by-product of a cycle that deposits a conductor, and may never have been made. Formulas show which atoms are joined, and no multiple bonds.", "method": {"program": "The DFT code, in Gaussian basis sets, with all electrons and scalar relativity (X2C), but for the values that are marked as in plane waves.", "search": "The learned potential OrbMol-v2 searched each species' shapes, conformers and spins. It also ranked the breaking of every bond outside a ring, and the usual eliminations, in which an atom or group moves through a ring of up to six to another that then leaves. It sought the saddles of up to six with low products. DFT followed the loss of each ligand from a metal, and what the potential found likeliest of the rest. Retro-ene steps, those that break two bonds of a ring, and most within one alkyl group weren't searched.", "structures": "The lowest few forms of each low spin, and the saddles, were relaxed in PBE0-D3(BJ), which also gave the harmonic vibrations. That used x2c-TZVPPall on C and H, and the energies' basis on other atoms.", "energies": "Single points on those structures, each with a search for lower electronic states, in x2c-TZVPPall (quadruple zeta from K on) with added diffuse functions, and with no counterpoise correction. Open shells are unrestricted, and so is a singlet where that lowers it. Each species has the spin that is lowest in ωB97M-V, which is the main method, and a saddle has the molecule's. ωB97M(2) is a double hybrid, which can fail badly for a partly filled d shell.", "plane_waves": "Four functionals that are used on metals' surfaces are shown for comparison, and enter no rate. They are PAW single points on the same structures and spins, with 10 Å or more between periodic images, and cutoffs centred on 510 or 570 eV. RPBE has no dispersion, and optB88-vdW is close kin to rev-vdW-DF2, so their agreement shows little.", "thermal_terms": "An ideal gas of rigid rotors with unscaled harmonic vibrations, in one conformer. The entropy of modes under about 100 cm⁻¹ is damped by Grimme's formula. All the methods share these terms, and the spin–orbit shift.", "charges_and_bond_orders": "Intrinsic charges come from the DFT code's own form of intrinsic atomic orbitals, and bond orders are Wiberg–Mayer indices in similar orbitals.", "rates": "A channel with a saddle has transition-state theory's rate, with no tunnelling. One without is a rough ceiling, as no path was calculated: the equilibrium constant, times the rate at which its products would rejoin at every collision of hard spheres 5 Å across. That ceiling and kT/h cap every channel. A barrier to rejoining, a change of spin or the need to line up can make the real rate lower by powers of ten. Each is then slowed to 100 Pa of N2 by Lindemann and Hinshelwood's formula, with strong collisions and harmonic states. They're forward rates alone, and an error of 10 kJ/mol changes one 8-fold at 300 °C. The shared entropies' error can be tenfold too, and isn't in the spread."}, "check_against_measurements": "On 30 measured transition metals' bond enthalpies (nearly all to F, Cl or methyl, and none of them to Zr or Hf), ωB97M-V is off by a mean of 18 kJ/mol (4.8%), and passes the marks that were set beforehand. A check on 9 measured activation energies (of β-hydride elimination from alkyls of B, Al and Ga, and of the decay of SiH4, Si2H6 and GeH4) missed its marks, as only 5 gave a saddle in PBE0. With ωB97M-V added for such saddles, 9 of the same cases give one, and ωB97M-V is off by a mean of 10 kJ/mol (6.3%), and most on Si2H6, whose saddle lies under its products. Its changes between like molecules are 83% off, and too few are clear for a verdict. Those had too few cases like this molecule's fastest channel to check it. Against 5 measured rates of silanes' and aluminium alkyls' eliminations at high pressure, the rates were off by a mean factor of 18.1 in ωB97M-V, 19.8 in PBE0-D3(BJ) and 86.0 in r²SCAN-D4. As free-energy barriers, in ωB97M-V, 8 differences between them of over 0.2 eV (0.68 on average) were 29% off, and 100% had the right sign. So ωB97M-V missed our pass mark (tenfold, with differences under 50% off and 85% right in sign). No transition metal's rate was checked, nor the slowing at low pressure.", "searched": {"starts_of_the_molecule": 50, "channels_ranked_by_the_learned_potential": 8, "saddles_sought": 1, "saddles_that_it_found": 1}, "channels": [{"reaction": "Rh(acac)3 → Rh(acac)2 + acac", "how": "a ligand leaves the metal", "products_less_the_molecule": {"enthalpy_at_298_K_kJ_per_mol": {"ωB97M-V": 276.8, "PBE0-D3(BJ)": 276.3, "r²SCAN-D4": 308.7, "ωB97M(2)": 308.9}, "agreement": "They agree on its sign, and span 33 kJ/mol, or 12% of ωB97M-V's.", "the_same_in_plane_waves": {"rev-vdW-DF2": 305.3, "r²SCAN+rVV10": 311.7, "optB88-vdW": 305.7, "RPBE": 215.8}, "spin–orbit_shift_within_those_kJ_per_mol (self-consistent two-component PBE0's)": -6.0, "PBE0-D3(BJ)_entropy_at_298_K_and_1_bar_J_per_mol_K": 236}, "ceiling_on_the_forward_rate_at_300_°C": {"log10_per_s_in_100_Pa_of_N2": {"ωB97M-V": -3.0, "PBE0-D3(BJ)": -2.9, "r²SCAN-D4": -5.9, "ωB97M(2)": -5.9}, "in_ωB97M-V": {"at_high_pressure": {"log10_per_s": -3.0, "Arrhenius_energy_kJ_per_mol": 278, "log10_of_the_prefactor_per_s": 22.4}, "log10_of_the_share_of_10_Pa_of_this_reactant_that_this_step_alone_would_split_at_equilibrium": -4.3}}}, {"reaction": "Rh(acac)3 → Rh(acac)2(CH3) + CH3C(O)CHCO", "how": "C moves from C to Rh, in a form in which a ligand has partly or wholly let go of the metal", "products_less_the_molecule": {"enthalpy_at_298_K_kJ_per_mol": {"ωB97M-V": 198.2, "PBE0-D3(BJ)": 202.4, "r²SCAN-D4": 209.3, "ωB97M(2)": 205.2}, "agreement": "They agree on its sign, and span 11 kJ/mol, or 6% of ωB97M-V's.", "the_same_in_plane_waves": {"rev-vdW-DF2": 194.0, "r²SCAN+rVV10": 213.6, "optB88-vdW": 196.8, "RPBE": 127.3}, "spin–orbit_shift_within_those_kJ_per_mol (self-consistent two-component PBE0's)": 0.3, "PBE0-D3(BJ)_entropy_at_298_K_and_1_bar_J_per_mol_K": 231}, "saddle": {"notes": "It's the lowest of 32 tries with the learned potential, refined in PBE0-D3(BJ). It was followed downhill to both sides in PBE0-D3(BJ). At the saddle these bonds of the molecule are already open: Rh–O (3.42 Å). So it may join an isomer of the molecule to a complex of the products. The opening's own barrier wasn't calculated, which makes the rate a ceiling for this route, and another molecule's saddle may be of another kind.", "over_the_molecule": {"enthalpy_at_298_K_kJ_per_mol": {"ωB97M-V": 242.2, "PBE0-D3(BJ)": 240.2, "r²SCAN-D4": 225.3, "ωB97M(2)": 238.1}, "agreement": "They agree on its sign, and span 17 kJ/mol, or 7% of ωB97M-V's.", "the_same_in_plane_waves": {"rev-vdW-DF2": 212.7, "r²SCAN+rVV10": 224.5, "optB88-vdW": 211.6, "RPBE": 224.1}, "PBE0-D3(BJ)_entropy_at_298_K_and_1_bar_J_per_mol_K": 12}, "in_PBE0-D3(BJ)": {"imaginary_wavenumber_cm⁻¹": 316, "breaking": [{"bond": "C–C", "length_Å": 2.073, "PBE0_order": 0.39}, {"bond": "Rh–O", "length_Å": 3.416, "PBE0_order": 0.07}], "forming": [{"bond": "Rh–C", "length_Å": 2.206, "PBE0_order": 0.48}], "atoms_Å": "Rh 0.000 0.000 0.000; C 3.321 2.424 1.086; H 3.859 3.213 0.565; H 2.912 2.816 2.019; H 4.015 1.624 1.348; C 2.205 1.855 0.261; O 1.544 0.946 0.839; C 1.990 2.349 -1.026; H 2.652 3.131 -1.367; C 0.992 1.938 -1.911; C 0.900 2.582 -3.261; H 1.563 3.438 -3.357; H 1.161 1.839 -4.018; H -0.131 2.888 -3.445; O 0.127 1.039 -1.710; C -2.588 2.901 1.804; H -3.067 2.956 2.779; H -1.946 3.772 1.662; H -3.350 2.930 1.023; C -1.769 1.654 1.639; O -1.174 1.563 0.531; C -1.729 0.726 2.682; H -2.300 0.958 3.569; C -1.014 -0.471 2.687; C -1.076 -1.350 3.901; H -1.703 -0.930 4.684; H -1.462 -2.330 3.613; H -0.066 -1.501 4.286; O -0.286 -0.930 1.760; C 1.409 -1.680 -0.246; H 1.435 -2.610 -0.817; H 1.139 -1.994 0.761; H 2.393 -1.221 -0.286; C 0.785 -1.295 -2.185; O 1.791 -1.032 -2.719; C -0.478 -1.787 -2.502; H -0.554 -2.214 -3.493; C -1.602 -1.625 -1.715; C -2.911 -2.203 -2.152; H -3.297 -2.847 -1.360; H -3.630 -1.395 -2.294; H -2.821 -2.777 -3.072; O -1.631 -0.977 -0.627"}}, "ceiling_on_the_forward_rate_at_300_°C": {"log10_per_s_in_100_Pa_of_N2": {"ωB97M-V": -8.2, "PBE0-D3(BJ)": -8.0, "r²SCAN-D4": -6.7, "ωB97M(2)": -7.8}, "in_ωB97M-V": {"at_high_pressure": {"log10_per_s": -8.2, "Arrhenius_energy_kJ_per_mol": 250, "log10_of_the_prefactor_per_s": 14.6}, "log10_of_the_share_of_10_Pa_of_this_reactant_that_this_step_alone_would_split_at_equilibrium": -0.9}}}], "these_channels_together": {"conditions": "10 Pa of the vapour in 100 Pa of N2. In ωB97M-V at 300 °C the fastest is Rh(acac)3 → Rh(acac)2 + acac, which has only a ceiling. It's for single molecules, with no oligomer counted.", "fastest_of_them_at_300_°C": "the same in every method", "log10_of_the_ceiling_on_the_forward_rate_per_s": {"100 °C": {"ωB97M-V": -16.6, "PBE0-D3(BJ)": -16.5, "r²SCAN-D4": -18.0, "ωB97M(2)": -19.8}, "200 °C": {"ωB97M-V": -8.3, "PBE0-D3(BJ)": -8.3, "r²SCAN-D4": -11.1, "ωB97M(2)": -11.8}, "300 °C": {"ωB97M-V": -3.0, "PBE0-D3(BJ)": -2.9, "r²SCAN-D4": -5.8, "ωB97M(2)": -5.9}, "400 °C": {"ωB97M-V": 0.8, "PBE0-D3(BJ)": 0.8, "r²SCAN-D4": -1.7, "ωB97M(2)": -1.7}}, "spread_across_methods_in_powers_of_ten": {"100 °C": 3.2, "200 °C": 3.5, "300 °C": 3.0, "400 °C": 2.5}, "°C_at_which_the_ceiling_on_the_forward_rate_reaches_0.01_per_s": {"ωB97M-V": 325, "PBE0-D3(BJ)": 320, "r²SCAN-D4": 390, "ωB97M(2)": 390}, "°C_at_which_Rh(acac)3 → Rh(acac)2 + acac_alone_would_split_1%_of_10_Pa_of_its_reactant_at_equilibrium": {"ωB97M-V": 425, "PBE0-D3(BJ)": 425, "r²SCAN-D4": 505, "ωB97M(2)": 505}}, "species": [{"species": "Rh(acac)3", "spin_in_ωB97M-V": "singlet", "spins_relaxed_in_DFT": ["singlet"], "in_PBE0-D3(BJ)": {"ligands": [{"ligand": "acac", "count": 3, "distances_Å": {"Rh–O": [1.991, 1.991]}, "summed_bond_order": 0.84, "intrinsic_charge_e": -0.41}], "centre's_charge_e": {"intrinsic": 1.23, "Bader": 1.53}, "dipole_moment_D": 0.03, "highest_filled_level_eV": -6.1, "orbital_gap_eV": 5.16, "zero_point_energy_kJ_per_mol": 898.0, "entropy_at_298_K_J_per_mol_K": 684, "atoms_Å": "Rh 0.000 0.000 0.000; C 3.257 2.398 1.273; H 3.832 3.174 0.773; H 2.799 2.807 2.176; H 3.926 1.595 1.586; C 2.186 1.826 0.393; O 1.474 0.943 0.951; C 2.066 2.290 -0.919; H 2.760 3.058 -1.228; C 1.138 1.862 -1.872; C 1.146 2.494 -3.232; H 1.220 1.714 -3.991; H 0.195 3.008 -3.388; H 1.962 3.202 -3.354; O 0.252 0.974 -1.719; C -2.780 2.598 1.871; H -3.263 2.572 2.846; H -2.204 3.520 1.773; H -3.542 2.608 1.090; C -1.873 1.424 1.652; O -1.251 1.448 0.552; C -1.795 0.434 2.635; H -2.395 0.582 3.522; C -1.021 -0.728 2.586; C -1.052 -1.673 3.750; H -1.754 -1.359 4.519; H -1.318 -2.670 3.397; H -0.051 -1.739 4.180; O -0.261 -1.092 1.644; C 2.181 -3.268 -1.594; H 1.886 -4.108 -2.219; H 2.610 -3.643 -0.663; H 2.959 -2.692 -2.098; C 1.028 -2.366 -1.269; O 1.342 -1.347 -0.590; C -0.249 -2.709 -1.719; H -0.333 -3.616 -2.298; C -1.430 -1.997 -1.493; C -2.714 -2.516 -2.068; H -3.438 -2.656 -1.264; H -3.127 -1.768 -2.747; H -2.579 -3.454 -2.603; O -1.552 -0.923 -0.838"}}, {"species": "Rh(acac)2", "spin_in_ωB97M-V": "doublet", "spins_relaxed_in_DFT": ["doublet"], "in_PBE0-D3(BJ)": {"ligands": [{"ligand": "acac", "count": 2, "distances_Å": {"Rh–O": [1.994, 1.994]}, "summed_bond_order": 0.84, "intrinsic_charge_e": -0.48}], "centre's_charge_e": {"intrinsic": 0.96, "Bader": 1.16}, "atoms_Å": "Rh 0.000 0.000 0.000; C -3.036 -0.375 -2.967; H -3.021 -0.698 -4.006; H -3.718 -1.009 -2.399; H -3.422 0.644 -2.910; C -1.677 -0.423 -2.335; O -1.646 -0.057 -1.124; C -0.584 -0.850 -3.095; H -0.778 -1.130 -4.120; C 0.736 -0.947 -2.647; C 1.798 -1.425 -3.591; H 2.570 -0.659 -3.680; H 2.274 -2.315 -3.175; H 1.401 -1.655 -4.577; O 1.153 -0.664 -1.486; C -1.798 1.422 3.592; H -2.288 2.301 3.169; H -1.399 1.667 4.574; H -2.560 0.647 3.693; C -0.735 0.947 2.647; O -1.152 0.664 1.486; C 0.585 0.852 3.094; H 0.779 1.133 4.119; C 1.677 0.424 2.334; C 3.037 0.378 2.965; H 3.424 -0.641 2.907; H 3.023 0.701 4.003; H 3.718 1.013 2.396; O 1.646 0.056 1.124"}}, {"species": "acac", "spin_in_ωB97M-V": "doublet", "in_PBE0-D3(BJ)": {"bond_lengths_Å": {"C–H": [1.08, 1.09], "C–C": [1.46, 1.5], "C–O": [1.22]}, "atoms_Å": "C 0.000 0.000 0.000; H -0.935 0.480 0.280; H 0.037 -1.022 0.381; H 0.848 0.515 0.453; C 0.118 0.008 -1.492; O -0.749 0.499 -2.202; C 1.276 -0.571 -2.166; H 1.235 -0.497 -3.248; C 2.431 -1.211 -1.556; C 3.485 -1.723 -2.500; H 3.055 -2.457 -3.186; H 4.295 -2.178 -1.937; H 3.875 -0.906 -3.112; O 2.542 -1.328 -0.346"}}, {"species": "Rh(acac)2(CH3)", "spin_in_ωB97M-V": "singlet", "spins_relaxed_in_DFT": ["singlet"], "in_PBE0-D3(BJ)": {"ligands": [{"ligand": "CH3", "count": 1, "distances_Å": {"Rh–C": [1.989]}, "summed_bond_order": 0.94, "intrinsic_charge_e": -0.07}, {"ligand": "acac", "count": 2, "distances_Å": {"Rh–O": [1.991, 1.991]}, "summed_bond_order": 0.82, "intrinsic_charge_e": -0.45}], "centre's_charge_e": {"intrinsic": 0.97, "Bader": 1.14}, "atoms_Å": "Rh 0.000 0.000 0.000; C 0.183 -1.420 -1.380; H 0.925 -1.087 -2.108; H -0.789 -1.554 -1.854; H 0.512 -2.331 -0.882; C 0.562 2.894 -3.060; H -0.045 3.702 -2.649; H -0.040 2.395 -3.822; H 1.455 3.313 -3.520; C 0.886 1.916 -1.971; O -0.124 1.396 -1.415; C 2.225 1.669 -1.652; H 2.970 2.195 -2.232; C 2.691 0.843 -0.625; C 4.166 0.749 -0.374; H 4.743 1.361 -1.063; H 4.376 1.060 0.650; H 4.479 -0.293 -0.464; O 1.980 0.143 0.154; C -4.153 -0.855 0.273; H -4.514 0.155 0.474; H -4.719 -1.568 0.868; H -4.324 -1.052 -0.787; C -2.681 -0.919 0.553; O -1.987 -0.081 -0.094; C -2.203 -1.853 1.477; H -2.933 -2.501 1.938; C -0.877 -1.993 1.897; C -0.550 -2.999 2.960; H -0.095 -2.487 3.810; H 0.192 -3.700 2.574; H -1.427 -3.547 3.297; O 0.117 -1.334 1.473"}}, {"species": "CH3C(O)CHCO", "spin_in_ωB97M-V": "singlet", "in_PBE0-D3(BJ)": {"bond_lengths_Å": {"C–H": [1.08, 1.09], "C–C": [1.32, 1.47, 1.51], "C–O": [1.15, 1.21]}, "atoms_Å": "C 0.000 0.000 0.000; H -0.542 -0.841 -0.424; H 0.526 0.530 -0.798; H 0.750 -0.366 0.705; C -0.971 0.925 0.684; O -2.165 0.742 0.661; C -0.413 2.088 1.390; H -1.083 2.780 1.883; C 0.881 2.327 1.450; O 2.015 2.519 1.491"}}], "relaxed_again_in_plane_waves": {"method": "From the same search, relaxed in rev-vdW-DF2 with the spin held, and with vibrations by finite differences. Its entropy is harmonic, at 1 bar, with softer modes raised to 50 cm⁻¹.", "species": [{"species": "Rh(acac)3", "in_rev-vdW-DF2": {"spin": "singlet", "entropy_at_298_K_J_per_mol_K": 740, "wavenumbers_cm⁻¹_(imaginary_as_negative)": "30 32 42 45 46 50 52 53 55 67 68 69 168 168 168 188 193 193 211 219 219 250 255 255 261 266 267 341 341 343 428 430 430 455 456 460 541 541 542 629 629 648 655 655 661 680 680 687 764 764 764 924 924 925 937 940 940 1003 1003 1003 1011 1011 1012 1016 1016 1016 1017 1017 1018 1193 1193 1194 1253 1253 1256 1345 1346 1346 1347 1347 1348 1404 1410 1410 1420 1420 1420 1421 1421 1422 1427 1427 1428 1453 1464 1464 1510 1513 1513 1540 1540 1552 2955 2955 2955 2955 2955 2955 3013 3013 3013 3013 3013 3013 3052 3052 3052 3052 3052 3052 3108 3108 3109"}}]}, "run_times": ["search over shapes, conformers and spins, with the learned potential OrbMol-v2, 3 runs (29 to 43 atoms): 178 to 413 s each on 16 vCPUs (AMD EPYC, Intel Xeon).", "rev-vdW-DF2 relaxations and vibrations in plane waves, in the DFT code (43 atoms): 1,703 s on 32 vCPUs (AMD EPYC).", "single points in four functionals in plane waves, in the DFT code, 3 runs (43 atoms): 87 to 111 s each on 32 vCPUs (AMD EPYC).", "PBE0-D3(BJ) relaxations and vibrations, in the DFT code (43 atoms): 443 s on 32 vCPUs (AMD EPYC).", "single points in four functionals, with PBE0's charges and bond orders, in the DFT code, 2 runs (43 atoms): 385 to 427 s each on 32 vCPUs (AMD EPYC).", "survey of the ways to fall apart, with the learned potential OrbMol-v2 (43 atoms): 222 s on 16 vCPUs (AMD EPYC).", "PBE0 single points without and with spin–orbit coupling, in the DFT code, 4 runs (29 to 43 atoms): 31 to 233 s each on 16 vCPUs (AMD EPYC).", "PBE0-D3(BJ) relaxations and vibrations, in the DFT code, 2 runs (29 to 33 atoms): 438 to 665 s each on 16 vCPUs (AMD EPYC).", "single points in four functionals, with PBE0's charges and bond orders, in the DFT code, 2 runs (29 to 33 atoms): 355 to 577 s each on 16 vCPUs (AMD EPYC).", "single points in four functionals in plane waves, in the DFT code, 2 runs (29 to 33 atoms): 180 to 320 s each on 16 vCPUs (AMD EPYC).", "search over shapes, conformers and spins, with the learned potential OrbMol-v2, 2 runs (10 to 14 atoms): 22 to 24 s each on 4 vCPUs (AMD EPYC, Intel Xeon).", "PBE0-D3(BJ) relaxations and vibrations, in the DFT code, 2 runs (10 to 14 atoms): 38 to 58 s each on 4 vCPUs (AMD EPYC).", "single points in four functionals, with PBE0's charges and bond orders, in the DFT code, 2 runs (10 to 14 atoms): 24 to 64 s each on 4 vCPUs (AMD EPYC).", "PBE0 single points without and with spin–orbit coupling, in the DFT code, 2 runs (10 to 14 atoms): 5 to 105 s each on 4 vCPUs (AMD EPYC).", "single points in four functionals in plane waves, in the DFT code, 2 runs (10 to 14 atoms): 81 to 119 s each on 8 vCPUs (AMD EPYC).", "search for a saddle point, with the learned potential OrbMol-v2 (43 atoms): 807 s on 16 vCPUs (Intel Xeon).", "PBE0-D3(BJ) saddle search and vibrations, in the DFT code (43 atoms): 1,253 s on 32 vCPUs (AMD EPYC)."]}